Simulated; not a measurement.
{"formula": "VPd8Pt2", "space_group": "C2/m", "property": "orbital make-up of the electronic states", "method": {"name": "r²SCAN, with Löwdin's projections of the states", "program": "our DFT code", "known_error": "In our tests on 61 crystals, our DFT code and VASP agreed within 0.05 eV on a centre and 1 point on a share nine times in ten, but another choice of orbitals often changes a share by 10 to 60% of itself, and typically moves a centre by 0.1 eV, or by 0.3 for an early metal's d and 0.7 for a metal's p."}, "notes": ["Our DFT code projects the states on free atoms' orbitals, made orthogonal by Löwdin's method, and our own script averages over energy, so counts and shares are approximate.", "The values leave out spin–orbit coupling.", "The remaining notes are on the crystal's structure and ground state.", "r²SCAN can give a metal moments that are too large, or that the real one lacks, and can choose the wrong order."], "values": {"filled_shells": null, "shares_at_the_fermi_level_percent": null}, "structure": {"cell": {"a": 14.066, "b": 3.895, "c": 6.133, "beta": 104.71}, "sites": [["V", "2a", 0, 0, 0], ["Pd", "4i", 0.0888, 0, 0.4428], ["Pd", "4i", 0.1793, 0, 0.9075], ["Pd", "4i", 0.3675, 0, 0.8256], ["Pd", "4i", 0.4557, 0, 0.2663], ["Pt", "4i", 0.2743, 0, 0.3667]], "relaxed_in": "r²SCAN", "starting_structure": "a calculated one from the Alexandria database"}, "ground_state": {"method": "r²SCAN", "program": "our DFT code", "energy_above_hull_meV_per_atom": 31, "magnetic_order": "ferrimagnetic"}, "notes_on_the_results": {"notes": ["A run for this analysis departs from the ground state's: a moment differs by 1.25 μB. So one of the two isn't converged, or they are in different states. For that reason its figures, which follow, don't count as the crystal's values. Filled states per atom, of the shells that this analysis covers, with their centre, and in brackets their mean energies around the 10% and the 90% mark: V 3d, 3.6 electrons at −2.36 eV (−4.76 to −0.44); Pd 4d, 9.2 electrons at −2.91 eV (−5.04 to −0.74); Pt 5d, 9.0 electrons at −2.99 eV (−5.32 to −0.56). Energies are from the Fermi level, and states are counted down to −12 eV, or −17 for V 3d. A shell may have gaps between its marks, and a little weight in a distant band can pull either one far out.", "A run for this analysis departs from the ground state's: a moment differs by 1.25 μB. So one of the two isn't converged, or they are in different states. For that reason its figures, which follow, don't count as the crystal's values. States at the Fermi level, per eV and per atom of each element: V 3d 1.252, Pd 4d 0.808 and Pt 5d 1.224. So the states there are 11% V 3d, 58% Pd 4d, 22% Pt 5d and 9% in other orbitals. All the states, of both spins, per eV and atom: 1.012 at the Fermi level. Below it they average 1.266 over 0.3 eV and 1.401 over 1.5 eV, and above it 0.788 and 0.780. Within 1.5 eV of the Fermi level, and averaged over about 0.1 eV, that density is highest (1.63) at the lower end of that range. It is lowest (0.27) at the upper end of that range."]}, "run_times": {"this_property": ["Our DFT code, r²SCAN single point with density of states, 4 runs (11 atoms, 3,564-point k-mesh for the density of states, spin-polarised): from 3.6 min (600 k-points) to 6.3 min (1,764 k-points) on 16 vCPUs (AMD EPYC), summing to 20 min."]}}